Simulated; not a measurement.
{"formula": "Ca8N4Se", "space_group": "F-43m", "property": "elastic stiffness", "method": {"name": "r²SCAN, from the stresses under strains of about 1% with the atoms relaxed, at 0 K", "program": "dft", "known_error": "In our tests of r²SCAN on semiconductors and insulators without moments, the bulk modulus was typically 6% from the measured one (167 crystals), and the shear modulus 4%, mostly too high (57)."}, "notes": ["The constants are the independent ones, in Voigt's notation.", "The first three moduli are a polycrystal's, as Hill's means of Reuss's and Voigt's bounds, and they give the sound speeds and the Debye temperature. The hydrostatic bulk modulus is a single crystal's, in the limit of zero pressure. The minimum conductivity is Cahill's estimate of what vibrations alone would carry in the same solid fully disordered, at high temperature, and isn't the crystal's.", "An elastically stable crystal can still have unstable vibrations."], "caution": "Some of these results are doubtful; see the notes after them.", "structure": {"cell": {"a": 10.618}, "sites": [["Ca", "16e", 0.1467, 0.1467, 0.1467], ["Ca", "16e", 0.6078, 0.6078, 0.6078], ["N", "16e", 0.3759, 0.3759, 0.3759], ["Se", "4a", 0, 0, 0]], "relaxed_in": "r²SCAN", "starting_structure": "a calculated one from the Alexandria database"}, "values": {"bulk_modulus_GPa": 52.9, "shear_modulus_GPa": 12.7, "young_modulus_GPa": 35.2, "poisson_ratio": 0.39, "elastically_stable": true, "elastic_constants_GPa": {"C11": 59.6, "C12": 49.5, "C44": 23.1}, "density_g_per_cm3": 2.53, "hydrostatic_bulk_modulus_GPa": 52.9, "bulk_modulus_bounds_GPa": [52.9, 52.9], "shear_modulus_bounds_GPa": [9.5, 15.9], "universal_anisotropy_index": 3.4, "bulk_over_shear_modulus": 4.17, "young_moduli_along_x_y_z_GPa": [14.7, 14.7, 14.7], "linear_compressibilities_along_x_y_z_per_TPa": [6.31, 6.31, 6.31], "longitudinal_sound_speed_km_per_s": 5.25, "transverse_sound_speed_km_per_s": 2.24, "mean_sound_speed_km_per_s": 2.53, "debye_temperature_K": 265, "minimum_lattice_thermal_conductivity_W_per_m_K": 0.67}, "ground_state": {"method": "r²SCAN", "program": "dft", "energy_above_hull_meV_per_atom": 82, "magnetic_order": "none"}, "notes_on_the_results": {"notes": ["The crystal is so anisotropic that its polycrystal's shear modulus, and what follows from that, is only a rough guide.", "The remaining notes are on the crystal's structure and ground state.", "At its size, the gap in r²SCAN is typically 20 to 40% too narrow, by our tests, and can be under half the real one."]}, "run_times": {"this_property": ["r²SCAN relaxation in a fixed cell for the elastic constants, 2 runs (13 atoms, 4×4×4 k-mesh, 4 steps): 12 to 13 s each on 16 vCPUs (AMD EPYC).", "r²SCAN relaxation in a fixed cell for the elastic constants (13 atoms, 4×4×4 k-mesh, 1 step): 14 s on 4 vCPUs (AMD EPYC).", "Together these used 7.6 vCPU-minutes."]}}